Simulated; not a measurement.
{"formula": "Mg5Pt6Ga", "space_group": "Immm", "property": "Bader charges", "method": {"name": "r²SCAN, with Bader's analysis of the density", "program": "our DFT code", "known_error": "In our tests on over 100 crystals, our DFT code's and VASP's mean charges of an element differed by 0.01 e in the median, and by about 0.3 e at most, in perchlorates, where our DFT code's match a calculation with all the electrons."}, "notes": ["Sites are numbered by element in the order of the structure's list, and are given only where an element's atoms differ by 0.05 e or more.", "A Bader charge is not an oxidation state: in a salt it's usually smaller, and in an alloy it also counts how the atoms share the space.", "Our own script averages the atoms' charges, and gives any maximum of the density on a bond between two like atoms of a non-metal or metalloid to those atoms.", "Electrons between the atoms, as in an electride, count as an atom's unless the density has a maximum there.", "The values leave out spin–orbit coupling."], "values": {"mean_charges_e": {"Mg": 1.62, "Pt": -1.47, "Ga": 0.73}, "charges_of_unlike_sites_e": {"Pt1": -1.38, "Pt2": -1.52}, "mean_basin_volumes_Å3": {"Mg": 5.1, "Pt": 24.4, "Ga": 11.5}}, "structure": {"cell": {"a": 4.161, "b": 7.067, "c": 12.461}, "sites": [["Mg", "2a", 0, 0, 0], ["Mg", "4i", 0, 0, 0.3289], ["Mg", "4j", 0.5, 0, 0.1631], ["Pt", "4h", 0, 0.2363, 0.5], ["Pt", "8l", 0, 0.2565, 0.1649], ["Ga", "2d", 0.5, 0, 0.5]], "relaxed_in": "r²SCAN", "starting_structure": "a calculated one from the Alexandria database"}, "ground_state": {"method": "r²SCAN", "program": "our DFT code", "energy_above_hull_meV_per_atom": 0, "magnetic_order": "none"}, "run_times": {"this_property": ["Our DFT code, r²SCAN single point with Bader charges (12 atoms, 480 k-points): 37 s on 4 vCPUs (AMD EPYC)."]}}